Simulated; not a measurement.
{"formula": "Na2In2GeS6", "space_group": "Cc", "property": "relaxed structure and ground state", "method": {"name": "r²SCANh", "program": "dft", "in_general": "The crystal is relaxed with density functional theory in a plane-wave PAW code, using r²SCANh, a hybrid of r²SCAN with a tenth of exact exchange, with spin. DFT starts from a learned potential's guess (PET-MAD or PET-OMat) where that lies near the starting structure, and from the starting structure too where the guess goes far. A few collinear magnetic orders are tried wherever a moment survives, and the relaxation keeps the starting symmetry unless such an order lowers it. All this is at 0 K, for perfectly ordered crystals, without zero-point energy, spin–orbit coupling, a Hubbard U or long-range dispersion forces. Here r²SCAN relaxes each crystal first and searches its magnetic orders. r²SCANh then relaxes it again on a coarser k-mesh, and its energy is corrected to the usual mesh by the change that r²SCAN shows between the two. That leaves an error of about 2 meV per atom in an insulator, and up to 20 in a metal. Where both functionals give a crystal no moments and a gap of over 0.15 eV, and r²SCAN shows that the coarser mesh displaces its structure, that is corrected in the same way."}, "values": {"volume_Å3_per_atom": 25.64, "density_g_per_cm3": 3.18, "formation_energy_eV_per_atom": -0.949, "band_gap_eV": 3.47, "least_direct_gap_eV": 3.47, "magnetic_order": "none"}, "structure": {"cell": {"a": 12.147, "b": 7.918, "c": 12.378, "beta": 108.64}, "sites": [["Na", "4a", 0, 0.0728, 0], ["Na", "4a", 0.2217, 0.2909, 0.6758], ["In", "4a", 0.0436, 0.417, 0.3163], ["In", "4a", 0.3614, 0.0582, 0.0124], ["Ge", "4a", 0.297, 0.2202, 0.2567], ["S", "4a", 0.0234, 0.2787, 0.4858], ["S", "4a", 0.2216, -0.0019, 0.8182], ["S", "4a", 0.2227, 0.2386, 0.0703], ["S", "4a", 0.2537, 0.4521, 0.3366], ["S", "4a", 0.4222, 0.1966, 0.6312], ["S", "4a", 0.4885, 0.2223, 0.3078]], "relaxed_in": "r²SCANh", "starting_structure": "a measured one from the Crystallography Open Database", "before_relaxation": {"space_group": "Cc", "cell": {"a": 12.165, "b": 7.821, "c": 12.236, "beta": 108.66}, "sites": [["Na", "4a", 0, 0.0716, 0], ["Na", "4a", 0.2191, 0.316, 0.6571], ["In", "4a", 0.0347, 0.4207, 0.3075], ["In", "4a", 0.3517, 0.0651, 0.0025], ["Ge", "4a", 0.2895, 0.2224, 0.2519], ["S", "4a", 0.0154, 0.2778, 0.4767], ["S", "4a", 0.2127, 0.0024, 0.807], ["S", "4a", 0.2176, 0.2513, 0.0634], ["S", "4a", 0.2451, 0.4546, 0.3344], ["S", "4a", 0.4148, 0.1922, 0.6213], ["S", "4a", 0.4804, 0.2276, 0.3013]]}}, "measured": ["Measured at an unlisted temperature: a = 12.165 Å, b = 7.821 Å, c = 12.236 Å and β = 108.66° (Yohannan and Vidyasagar, Journal of Solid State Chemistry, 2016; COD 1561503). The relaxed volume is 2.3% larger. In the measured cell, the relaxed fractional coordinates put every atom within 0.25 Å of its measured place."], "notes_on_the_results": {"notes": ["Relaxed Na₂In₂GeS₆: space group Cc, 22 atoms in the primitive cell, 25.64 Å³ per atom, 3.18 g/cm³", "Neighbours: Na1 has 5 S at 2.80 to 3.03 Å [distorted NaS₅ trigonal bipyramid]. Na2 has 4 S at 2.77 to 2.91 Å [NaS₄, with angles of 94 to 121°]. In1 and In2 have 4 S at 2.45 to 2.51 Å [InS₄ tetrahedron, angles 94 to 116°]. Ge has 4 S (2 at 2.20, 1 at 2.21 and 1 at 2.23 Å) [GeS₄ tetrahedron, angles 104 to 115°]. S1 and S5 have 2 In at 2.45 to 2.47 Å (101 to 103° apart) and 2 Na at 2.77 to 2.81 Å. S2, S3 and S6 have 1 Ge at 2.20 to 2.21 Å, 1 In at 2.48 to 2.51 Å (Ge–S–In 100 to 105°) and 1 Na at 2.85 to 2.91 Å. S4 has 1 Ge at 2.23 Å, 1 In at 2.50 Å and 2 Na at 2.79 and 3.03 Å. The shortest In–Ge distance is 3.59 Å, Na–Ge 3.62 Å, In–In 3.78 Å and Na–In 3.93 Å.", "DFT ends in this structure both from the starting structure and from a learned potential's guess. Those two relaxations were in r²SCAN, from whose result r²SCANh went on.", "Formation energy: −0.949 eV per atom, from bcc Na (space group Im-3m), tetragonal In (space group I4/mmm), Ge (space group Fd-3m) and orthorhombic S₈ (space group Fddd).", "Magnetism: no moments.", "r²SCAN had relaxed the crystal to 25.74 Å³ per atom.", "Band gap (r²SCANh): 3.47 eV, direct, at Γ. On this structure r²SCAN's gap is 2.84 eV, and direct."]}, "run_times": {"this_calculation": ["The learned potential PET-MAD, first guess at the structure, which DFT may not use (22 atoms): 15 s on 4 vCPUs (AMD EPYC).", "r²SCAN single point, 4 runs (22 atoms): from 10 s to 14 s (both of those: 75 k-points) on 16 vCPUs, summing to 50 s.", "r²SCAN single point (22 atoms, 15 k-points): 17 s on 4 vCPUs (AMD EPYC).", "r²SCAN relaxation, 2 runs (22 atoms): 12 s (24 k-points, 5 steps) and 13 s (15 k-points, 8 steps) on 16 vCPUs.", "r²SCANh relaxation (22 atoms, 15 k-points, 6 steps): 97 s on 16 vCPUs (Intel Xeon).", "r²SCAN single point with band energies (22 atoms, 24 k-points, bands at 50 k-points): 57 s on 16 vCPUs (Intel Xeon).", "r²SCAN single point with band energies (22 atoms, 24 k-points, bands at 5 k-points): 21 s on 4 vCPUs (AMD EPYC).", "r²SCANh single point (22 atoms, 24 k-points): 69 s on 32 vCPUs (Intel Xeon).", "Together these used 1.7 vCPU-hours."]}}